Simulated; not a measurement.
{"formula": "Pd2Si", "space_group": "P-62m", "property": "relaxed structure and ground state", "method": {"name": "r²SCANh", "program": "dft", "in_general": "The crystal is relaxed with density functional theory in a plane-wave PAW code, using r²SCANh, a hybrid of r²SCAN with a tenth of exact exchange, with spin. DFT starts from a learned potential's guess (PET-MAD or PET-OMat) where that lies near the starting structure, and from the starting structure too where the guess goes far. A few collinear magnetic orders are tried wherever a moment survives, and the relaxation keeps the starting symmetry unless such an order lowers it. All this is at 0 K, for perfectly ordered crystals, without zero-point energy, spin–orbit coupling, a Hubbard U or long-range dispersion forces. Here r²SCAN relaxes each crystal first and searches its magnetic orders. r²SCANh then relaxes it again on a coarser k-mesh, and its energy is corrected to the usual mesh by the change that r²SCAN shows between the two. That leaves an error of about 2 meV per atom in an insulator, and up to 20 in a metal. Where both functionals give a crystal no moments and a gap of over 0.15 eV, and r²SCAN shows that the coarser mesh displaces its structure, that is corrected in the same way."}, "notes": ["r²SCANh began from r²SCAN's result, and ran on a coarser k-mesh. Its energy is corrected to the usual mesh by the change that r²SCAN shows between the two, which in a metal leaves it uncertain by 5 to 20 meV per atom."], "values": {"volume_Å3_per_atom": 13.99, "density_g_per_cm3": 9.53, "formation_energy_eV_per_atom": -0.758, "band_gap_eV": 0.0, "magnetic_order": "none"}, "structure": {"cell": {"a": 6.439, "c": 3.506}, "sites": [["Pd", "3f", 0.3936, 0, 0], ["Pd", "3g", 0.7354, 0, 0.5], ["Si", "1a", 0, 0, 0], ["Si", "2d", "1/3", "2/3", 0.5]], "relaxed_in": "r²SCANh", "starting_structure": "a measured one from the Crystallography Open Database", "before_relaxation": {"space_group": "P-62m", "cell": {"a": 6.496, "c": 3.433}, "sites": [["Pd", "3f", 0.3938, 0, 0], ["Pd", "3g", 0.7364, 0, 0.5], ["Si", "1a", 0, 0, 0], ["Si", "2d", "1/3", "2/3", 0.5]]}}, "measured": ["Measured at an unlisted temperature: a = 6.496 Å and c = 3.433 Å (Acta Chemica Scandinavica 20, 2381, 1966; COD 9017376). The relaxed volume is 0.3% larger. In the measured cell, the relaxed fractional coordinates put every atom within 0.01 Å of its measured place."], "notes_on_the_results": {"notes": ["Relaxed Pd₂Si: space group P-62m, 9 atoms in the primitive cell, 13.99 Å³ per atom, 9.53 g/cm³", "Neighbours: Pd1 has 5 Si (1 at 2.53 and 4 at 2.65 Å) and 6 Pd (2 at 2.81 and 4 at 2.84 Å). Pd2 has 4 Si (2 at 2.40 and 2 at 2.44 Å) and 8 Pd (2 at 2.81, 4 at 2.84 and 2 at 2.95 Å) [distorted cuboctahedron]. Si1 has 9 Pd (6 at 2.44 and 3 at 2.53 Å) [tricapped trigonal prism]. Si2 has 9 Pd (3 at 2.40 and 6 at 2.65 Å). The shortest Si–Si distance is 3.51 Å.", "Formation energy: −0.758 eV per atom, from fcc Pd (space group Fm-3m, ferromagnetic in the lowest state that our search found in r²SCANh, unlike the real metal) and Si (space group Fd-3m).", "Magnetism: no moments. No lower state with moments came from a search in r²SCAN, or from a start with high spins in r²SCANh.", "r²SCAN had relaxed the crystal to 14.11 Å³ per atom.", "Band gap (r²SCANh): none, so it is a metal."]}, "run_times": {"this_calculation": ["r²SCAN single point, 7 runs (9 atoms): from 4 s (112 k-points) to 76 s (360 k-points, spin-polarised, light settings) on 4 vCPUs, summing to 3.3 min.", "r²SCAN relaxation (9 atoms, 396 k-points, 5 steps): 95 s on 4 vCPUs (Intel Xeon).", "r²SCANh single point, 3 runs (9 atoms, 112 k-points): from 26 s to 6.3 min (spin-polarised) on 16 vCPUs (AMD EPYC), summing to 7.7 min.", "r²SCANh relaxation (9 atoms, 112 k-points, 5 steps): 1.9 min on 16 vCPUs (AMD EPYC).", "Together these used 2.9 vCPU-hours."]}}